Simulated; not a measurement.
{"material": "ZrAg on GaN(000-1)", "family": "contacts to nitride semiconductors", "design": {"semiconductor": "GaN", "face": "(000-1)", "contact": "ZrAg"}, "name": "ZrAg on GaN(000-1)", "semiconductor": "GaN", "semiconductor_face": "(000-1)", "contact": "ZrAg", "contact_structure": "relaxed from COD 1509569", "contact_space_group": "P4/nmm", "spin": "none, so any magnetic order is left out", "terminating_element": null, "segregated_element": null, "method": "Periodic cells of alternating semiconductor and contact, each with two interfaces and its own orientation of the contact, which takes the strain. The learned potential PET-MAD chose each cell's endings and arrangement. Our DFT code then relaxed all but the semiconductor's middle in r²SCAN (PAW, 480 eV). A barrier joins r²SCAN's Fermi level to the bulk's HSE06 band edges through the electrostatic potential in that middle, with spin–orbit coupling in the valence edge. It is the named face's, and the interface energy is the mean of that face's and the opposite one's. The interface energy is against the bulk semiconductor and the strained contact, whose strain energy is the learned potential's, at the chemical potentials given, which are in the middle of any range that is left free, and against the pure element for any added atoms. That with no reservoir has each cell at the potentials that favour it least, of those that the two crystals allow. A relaxation has settled once its forces are under 0.12 eV/Å and the next step promises under 0.03 eV, or once they are under 0.35 eV/Å and two steps have gained under 0.03 eV.", "check_against_measurements": {"summary": "This method failed its comparison with measurements on such contacts. Against published electron barriers of 13 contacts on GaN and AlN, it was 1.16 eV off (root mean square), though studies of n-type and p-type layers differ by more than that among themselves. Within one study, the difference between two contacts was 1.00 eV off, which is worse than the 0.42 eV of predicting none. AlGaN₂, BN, most compounds and interface energies are unchecked. That comparison came before the search was made to favour stoichiometric faces, and a rerun of most of its cases was still worse than predicting none. The calculated gaps of GaN and AlN are 3.15 and 5.61 eV, against a measured 3.43 (Liu et al., MRS Proceedings) and 6.02 (Physical Review B 82, 075208, 2010). So these values are this method's, and aren't known to be a real contact's.", "properties": {}}, "notes": ["on this polar face the barrier is rough, as the potential's slope in the semiconductor's middle is followed in a straight line to the face", "every interface is clean and at 0 K; the search lets the outer 3 to 4 Å of each crystal mix, which for a reactive metal can take up most or all of the contact, as that may be only 11 Å thick", "the search is short and can miss the lowest arrangement, and the barriers have no image lowering or band bending", "the k-mesh is shifted to leave out the zone's centre, so states at a band's very edge aren't sampled; a negative barrier means that the Fermi level lies in the band, and its size is rough", "VASP supplied the band edges' small steps from the k-mesh to the true extrema, and the spin–orbit shift", "in choosing the cells, any more or less N than a stoichiometric face has was priced at whichever end of the semiconductor's range of chemical potentials favours it least", "the search could add or remove outer atoms, so the element that meets the contact needn't be the one that usually ends this face"], "caution": "Some of these results are doubtful; see the notes after them.", "electron_barrier_eV": 0.8, "hole_barrier_eV": 2.35, "hse06_band_gap_eV": 3.15, "interface_energy_J_per_m2": 0.71, "interface_energy_with_no_reservoir_J_per_m2": 1.04, "values_are": "means over the cells", "cells_without_a_result": 0, "barrier_standard_error_eV": 0.27, "barrier_standard_error_is": "from the 0.27 eV by which such a contact's cells usually scatter", "chemical_potentials_against_the_elements_eV": {"Ga": -0.65, "N": -0.65, "Zr": -0.13, "Ag": -0.13}, "cells": [{"contact_face": "(100)", "contact_strains_percent": [5.9, -3.6], "area_angstrom2": 70.4, "formula": "Ag23Ga65N69Zr25", "electron_barrier_eV": 0.8, "hole_barrier_eV": 2.35, "interface_energy_J_per_m2": 0.71, "rough_electron_barrier_at_the_opposite_face_eV": 0.58, "depth_of_the_deepest_atom_whose_bonding_differs_from_the_bulks_angstrom": 5.5, "k_mesh": [4, 2, 1], "largest_force_eV_per_angstrom": 0.084, "relaxation_settled": true, "thickest_mixed_layer_angstrom": 2.2, "contact_atoms": 48, "contact_atoms_over_3.6_angstrom_from_the_semiconductors": 22, "structure_from_the_learned_potential": {"lattice_angstrom": [[6.377, 0.0, 0.0], [0.0, 11.045, 0.0], [1.28, -3.309, 36.096]], "species": ["Ag", "Ag", "Ag", "Zr", "Zr", "N", "Zr", "Ag", "Ga", "N", "N", "Zr", "Zr", "N", "Ag", "Ag", "Zr", "Ga", "N", "N", "Ga", "Ga", "N", "Ga", "N", "Ga", "N", "Ga", "N", "N", "Ga", "N", "Ga", "Ga", "Ga", "Ga", "Ga", "Ga", "Ga", "Ga", "Ga", "N", "N", "N", "N", "N", "N", "N", "N", "Ga", "Ga", "Ga", "Ga", "Ga", "Ga", "Ga", "Ga", "N", "N", "N", "N", "N", "N", "N", "N", "Ga", "Ga", "Ga", "Ga", "Ga", "Ga", "Ga", "Ga", "N", "N", "N", "N", "N", "N", "N", "N", "Ga", "Ga", "Ga", "Ga", "Ga", "Ga", "Ga", "Ga", "N", "N", "N", "N", "N", "N", "N", "N", "Ga", "Ga", "Ga", "Ga", "Ga", "Ga", "Ga", "Ga", "N", "N", "N", "N", "N", "N", "N", "N", "Ga", "Ga", "Ga", "Ga", "Ga", "Ga", "Ga", "Ga", "N", "N", "N", "N", "N", "N", "N", "N", "Ga", "Ga", "Ga", "Ga", "Ga", "Ga", "Ga", "Ga", "N", "N", "N", "N", "N", "N", "N", "N", "Zr", "Zr", "Zr", "Zr", "Ag", "Ag", "N", "Ag", "Ag", "Ag", "Zr", "Zr", "Zr", "Zr", "Zr", "Zr", "Ag", "Ag", "Ag", "Zr", "Zr", "Zr", "Ag", "Ag", "Ag", "Zr", "Zr", "Zr", "Ag", "Ag", "Ag", "Zr", "Zr", "Zr", "Ag", "Ag", "Ag"], "cartesian_positions_angstrom": [[2.92, 3.879, -13.004], [2.977, 7.662, -13.088], [3.04, 0.345, -12.958], [5.864, 3.891, -12.967], [5.901, 7.743, -13.115], [0.288, 5.797, -12.926], [6.035, 0.301, -12.944], [4.299, 2.619, -10.863], [4.306, 11.09, -10.576], [0.667, 0.259, -11.117], [0.186, 7.894, -11.178], [0.754, 5.908, -10.857], [1.416, 2.212, -10.897], [6.375, 3.825, -10.885], [3.611, 5.686, -10.939], [4.351, 8.439, -10.715], [1.56, 9.404, -10.963], [6.329, 3.881, -8.675], [1.621, 2.889, -8.866], [0.099, 5.834, -8.632], [3.369, 9.608, -8.419], [3.247, 4.021, -8.633], [1.658, 8.772, -8.908], [4.67, 6.685, -8.515], [4.822, 3.03, -7.708], [1.553, 6.999, -7.813], [6.405, 11.261, -7.46], [4.781, 1.103, -8.249], [4.817, 8.466, -7.607], [3.195, 11.27, -7.437], [1.625, 1.408, -7.589], [3.15, 5.736, -7.591], [0.114, 9.427, -7.97], [0.012, 5.52, -5.206], [1.542, 8.234, -5.598], [-0.018, 0.04, -5.465], [1.626, 2.708, -5.558], [3.2, 5.511, -5.618], [4.759, 8.326, -5.589], [3.198, -0.002, -5.49], [4.782, 2.823, -5.642], [4.782, 6.463, -4.954], [6.347, 9.209, -4.9], [4.774, 0.99, -4.902], [6.387, 3.671, -4.915], [1.627, 6.398, -4.844], [3.155, 9.174, -4.92], [1.598, 0.87, -4.802], [3.203, 3.703, -4.921], [4.783, 6.443, -2.917], [6.377, 9.204, -2.917], [4.783, 0.92, -2.917], [6.377, 3.682, -2.917], [1.594, 6.443, -2.917], [3.188, 9.204, -2.917], [1.594, 0.92, -2.917], [3.188, 3.682, -2.917], [0.0, 5.522, -2.277], [1.594, 8.284, -2.277], [0.0, 0.0, -2.277], [1.594, 2.761, -2.277], [3.188, 5.522, -2.277], [4.783, 8.284, -2.277], [3.188, 0.0, -2.277], [4.783, 2.761, -2.277], [0.0, 5.522, -0.32], [1.594, 8.284, -0.32], [0.0, 0.0, -0.32], [1.594, 2.761, -0.32], [3.188, 5.522, -0.32], [4.783, 8.284, -0.32], [3.188, 0.0, -0.32], [4.783, 2.761, -0.32], [4.783, 6.443, 0.32], [6.377, 9.204, 0.32], [4.783, 0.92, 0.32], [6.377, 3.682, 0.32], [1.594, 6.443, 0.32], [3.188, 9.204, 0.32], [1.594, 0.92, 0.32], [3.188, 3.682, 0.32], [4.783, 6.443, 2.277], [6.377, 9.204, 2.277], [4.783, 0.92, 2.277], [6.377, 3.682, 2.277], [1.594, 6.443, 2.277], [3.188, 9.204, 2.277], [1.594, 0.92, 2.277], [3.188, 3.682, 2.277], [0.0, 5.522, 2.917], [1.594, 8.284, 2.917], [0.0, 0.0, 2.917], [1.594, 2.761, 2.917], [3.188, 5.522, 2.917], [4.783, 8.284, 2.917], [3.188, 0.0, 2.917], [4.783, 2.761, 2.917], [-0.002, 5.514, 4.856], [1.602, 8.287, 4.85], [-0.003, 0.018, 4.863], [1.591, 2.763, 4.874], [3.189, 5.515, 4.858], [4.784, 8.285, 4.851], [3.194, 0.017, 4.86], [4.781, 2.761, 4.871], [4.783, 6.439, 5.505], [6.382, 9.21, 5.475], [4.781, 0.928, 5.548], [6.371, 3.684, 5.538], [1.592, 6.439, 5.498], [3.193, 9.215, 5.491], [1.597, 0.921, 5.526], [3.187, 3.682, 5.532], [0.012, 9.225, 7.388], [1.589, 6.434, 7.421], [3.205, 9.244, 7.415], [4.784, 6.444, 7.432], [1.603, 0.901, 7.471], [3.19, 3.671, 7.474], [6.354, 3.678, 7.486], [4.77, 0.936, 7.512], [1.609, 8.284, 8.022], [4.799, 8.298, 8.025], [0.0, 11.026, 8.103], [1.58, 2.751, 8.106], [3.181, 5.54, 8.105], [6.378, 5.543, 8.14], [3.185, 11.034, 8.172], [4.77, 2.783, 8.191], [1.64, 8.34, 9.898], [4.86, 8.34, 9.912], [1.575, 2.697, 10.016], [3.192, 5.501, 10.012], [6.352, 10.978, 10.035], [6.326, 5.564, 10.065], [3.214, 11.012, 10.175], [4.753, 2.766, 10.188], [4.829, 0.901, 10.7], [3.232, 9.104, 10.717], [0.07, 9.118, 10.705], [4.769, 6.533, 10.726], [1.558, 0.871, 10.725], [3.061, 3.742, 10.753], [0.027, 3.741, 10.783], [1.608, 6.523, 10.883], [3.369, 7.486, 12.18], [1.339, 4.31, 12.444], [0.36, 7.8, 12.491], [0.854, 0.954, 12.734], [4.277, 4.282, 12.848], [4.194, 0.924, 12.901], [1.985, 7.975, 13.891], [5.615, 9.91, 14.245], [5.747, 2.655, 14.514], [5.658, 6.009, 14.436], [2.673, 9.952, 14.376], [2.701, 2.519, 14.642], [2.722, 6.04, 14.667], [0.825, 0.627, 16.143], [0.838, 4.333, 16.26], [0.855, 8.054, 15.973], [4.276, 0.65, 16.177], [4.291, 4.288, 16.397], [4.293, 8.07, 16.074], [2.695, 2.442, 17.955], [2.699, 6.242, 17.874], [2.704, 9.844, 17.79], [5.701, 2.427, 17.98], [5.706, 6.288, 17.849], [5.71, 9.818, 17.81], [0.847, 0.574, 19.611], [0.845, 4.374, 19.604], [0.853, 8.05, 19.585], [4.23, 0.536, 19.593], [4.244, 4.381, 19.592], [4.234, 8.089, 19.55], [2.672, 2.449, 21.346], [2.742, 6.234, 21.296], [2.69, 9.839, 21.352], [5.589, 2.439, 21.238], [5.677, 6.298, 21.276], [5.687, 9.801, 21.326]]}, "structure_relaxed_in_r2scan": {"lattice_angstrom": [[6.377, 0.0, 0.0], [0.0, 11.045, 0.0], [1.375, -3.314, 36.098]], "species": ["Ag", "Ag", "Ag", "Zr", "Zr", "N", "Zr", "Ag", "Ga", "N", "N", "Zr", "Zr", "N", "Ag", "Ag", "Zr", "Ga", "N", "N", "Ga", "Ga", "N", "Ga", "N", "Ga", "N", "Ga", "N", "N", "Ga", "N", "Ga", "Ga", "Ga", "Ga", "Ga", "Ga", "Ga", "Ga", "Ga", "N", "N", "N", "N", "N", "N", "N", "N", "Ga", "Ga", "Ga", "Ga", "Ga", "Ga", "Ga", "Ga", "N", "N", "N", "N", "N", "N", "N", "N", "Ga", "Ga", "Ga", "Ga", "Ga", "Ga", "Ga", "Ga", "N", "N", "N", "N", "N", "N", "N", "N", "Ga", "Ga", "Ga", "Ga", "Ga", "Ga", "Ga", "Ga", "N", "N", "N", "N", "N", "N", "N", "N", "Ga", "Ga", "Ga", "Ga", "Ga", "Ga", "Ga", "Ga", "N", "N", "N", "N", "N", "N", "N", "N", "Ga", "Ga", "Ga", "Ga", "Ga", "Ga", "Ga", "Ga", "N", "N", "N", "N", "N", "N", "N", "N", "Ga", "Ga", "Ga", "Ga", "Ga", "Ga", "Ga", "Ga", "N", "N", "N", "N", "N", "N", "N", "N", "Zr", "Zr", "Zr", "Zr", "Ag", "Ag", "N", "Ag", "Ag", "Ag", "Zr", "Zr", "Zr", "Zr", "Zr", "Zr", "Ag", "Ag", "Ag", "Zr", "Zr", "Zr", "Ag", "Ag", "Ag", "Zr", "Zr", "Zr", "Ag", "Ag", "Ag", "Zr", "Zr", "Zr", "Ag", "Ag", "Ag"], "cartesian_positions_angstrom": [[2.805, 3.897, -12.968], [2.897, 7.603, -13.034], [2.946, 0.39, -12.798], [5.758, 3.912, -12.936], [5.81, 7.692, -13.072], [0.256, 5.776, -12.895], [5.885, 0.248, -12.967], [4.114, 2.569, -10.892], [4.548, 11.074, -10.446], [0.237, 0.17, -10.994], [0.142, 7.85, -11.15], [0.763, 5.884, -10.856], [1.235, 2.126, -10.915], [6.3, 3.812, -10.885], [3.655, 5.634, -10.883], [4.245, 8.441, -10.684], [1.439, 9.416, -11.002], [6.333, 3.878, -8.682], [1.624, 2.855, -8.944], [0.127, 5.838, -8.602], [3.373, 9.598, -8.428], [3.238, 4.032, -8.62], [1.631, 8.786, -8.908], [4.66, 6.666, -8.542], [4.814, 3.05, -7.682], [1.564, 7.006, -7.821], [6.403, 11.274, -7.438], [4.771, 1.127, -8.21], [4.82, 8.45, -7.579], [3.176, 11.268, -7.437], [1.618, 1.427, -7.603], [3.137, 5.741, -7.556], [0.057, 9.464, -8.034], [0.009, 5.526, -5.229], [1.548, 8.233, -5.598], [-0.012, 0.048, -5.468], [1.625, 2.72, -5.574], [3.194, 5.515, -5.61], [4.764, 8.323, -5.597], [3.187, 0.007, -5.497], [4.776, 2.832, -5.642], [4.781, 6.465, -4.927], [6.351, 9.213, -4.889], [4.771, 0.988, -4.891], [6.382, 3.68, -4.901], [1.621, 6.4, -4.827], [3.162, 9.181, -4.907], [1.598, 0.876, -4.787], [3.203, 3.708, -4.897], [4.783, 6.443, -2.917], [6.377, 9.204, -2.917], [4.783, 0.92, -2.917], [6.377, 3.682, -2.917], [1.594, 6.443, -2.917], [3.188, 9.204, -2.917], [1.594, 0.92, -2.917], [3.188, 3.682, -2.917], [0.0, 5.522, -2.277], [1.594, 8.284, -2.277], [0.0, 0.0, -2.277], [1.594, 2.761, -2.277], [3.188, 5.522, -2.277], [4.783, 8.284, -2.277], [3.188, 0.0, -2.277], [4.783, 2.761, -2.277], [0.0, 5.522, -0.32], [1.594, 8.284, -0.32], [0.0, 0.0, -0.32], [1.594, 2.761, -0.32], [3.188, 5.522, -0.32], [4.783, 8.284, -0.32], [3.188, 0.0, -0.32], [4.783, 2.761, -0.32], [4.783, 6.443, 0.32], [6.377, 9.204, 0.32], [4.783, 0.92, 0.32], [6.377, 3.682, 0.32], [1.594, 6.443, 0.32], [3.188, 9.204, 0.32], [1.594, 0.92, 0.32], [3.188, 3.682, 0.32], [4.783, 6.443, 2.277], [6.377, 9.204, 2.277], [4.783, 0.92, 2.277], [6.377, 3.682, 2.277], [1.594, 6.443, 2.277], [3.188, 9.204, 2.277], [1.594, 0.92, 2.277], [3.188, 3.682, 2.277], [0.0, 5.522, 2.917], [1.594, 8.284, 2.917], [0.0, 0.0, 2.917], [1.594, 2.761, 2.917], [3.188, 5.522, 2.917], [4.783, 8.284, 2.917], [3.188, 0.0, 2.917], [4.783, 2.761, 2.917], [-0.005, 5.514, 4.868], [1.602, 8.284, 4.86], [-0.003, 0.016, 4.873], [1.591, 2.763, 4.885], [3.186, 5.514, 4.868], [4.786, 8.283, 4.861], [3.194, 0.014, 4.87], [4.78, 2.761, 4.883], [4.779, 6.439, 5.496], [6.384, 9.21, 5.467], [4.782, 0.927, 5.541], [6.371, 3.683, 5.53], [1.589, 6.438, 5.491], [3.195, 9.213, 5.481], [1.598, 0.92, 5.518], [3.187, 3.682, 5.527], [0.021, 9.216, 7.399], [1.584, 6.43, 7.435], [3.209, 9.234, 7.422], [4.772, 6.435, 7.443], [1.604, 0.901, 7.481], [3.188, 3.678, 7.494], [6.354, 3.677, 7.498], [4.774, 0.934, 7.526], [1.616, 8.281, 8.009], [4.806, 8.293, 8.005], [0.005, 11.023, 8.093], [1.581, 2.748, 8.097], [3.172, 5.538, 8.104], [6.367, 5.537, 8.117], [3.187, 11.031, 8.15], [4.769, 2.78, 8.178], [1.674, 8.316, 9.918], [4.876, 8.334, 9.915], [1.588, 2.711, 10.033], [3.156, 5.538, 10.061], [6.358, 10.97, 10.05], [6.31, 5.571, 10.076], [3.221, 11.003, 10.175], [4.752, 2.778, 10.201], [4.828, 0.91, 10.675], [3.266, 9.108, 10.691], [0.091, 9.117, 10.688], [4.736, 6.535, 10.702], [1.573, 0.876, 10.715], [3.076, 3.743, 10.745], [0.029, 3.738, 10.771], [1.552, 6.51, 10.816], [3.577, 7.586, 12.341], [1.351, 4.311, 12.474], [0.524, 7.828, 12.521], [0.892, 0.942, 12.726], [4.305, 4.301, 12.871], [4.221, 0.834, 12.878], [2.096, 7.986, 13.987], [5.665, 9.867, 14.272], [5.782, 2.599, 14.519], [5.728, 6.028, 14.427], [2.698, 9.989, 14.455], [2.734, 2.485, 14.648], [2.734, 5.997, 14.723], [0.839, 0.622, 16.186], [0.836, 4.285, 16.29], [0.904, 8.024, 16.018], [4.287, 0.629, 16.244], [4.293, 4.274, 16.427], [4.313, 8.028, 16.159], [2.712, 2.428, 17.954], [2.693, 6.215, 17.92], [2.711, 9.821, 17.857], [5.743, 2.413, 18.013], [5.747, 6.254, 17.898], [5.749, 9.785, 17.865], [0.866, 0.548, 19.635], [0.867, 4.347, 19.638], [0.864, 8.028, 19.649], [4.208, 0.513, 19.631], [4.21, 4.376, 19.638], [4.211, 8.052, 19.616], [2.716, 2.426, 21.396], [2.753, 6.247, 21.406], [2.692, 9.798, 21.435], [5.62, 2.43, 21.241], [5.692, 6.252, 21.333], [5.704, 9.797, 21.375]]}}], "notes_on_the_results": {"notes": ["in its cell the two crystals have mixed, so the interface isn't abrupt: the barrier there is that of the mixed layer found, and not of the contact's own crystal and face, and the interface energy includes the heat of that reaction, as far as this thin cell and short search let it go", "the search could add or remove atoms at the chemical potentials given, as if from a reservoir, and the interface energy includes what that gained; had the two crystals been their only source, with pure elements left over, the same cells would give 1.04 J/m², or less if those elements reacted in turn"]}, "run_times": ["structure search with the learned potential PET-MAD (182 atoms): 755 s on 16 vCPUs (AMD EPYC).", "r²SCAN relaxation in our DFT code (182 atoms): 881 s on 16 vCPUs (Intel Xeon).", "r²SCAN single point in our DFT code (182 atoms): 1,699 s on 16 vCPUs (Intel Xeon)."]}